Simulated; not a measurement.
{"formula": "CaBe(PO4)F", "space_group": "P2_1/c", "property": "band gap under pressure", "method": {"name": "r²SCAN, from cells of slightly less and more volume with the shape and atoms relaxed, at 0 K", "program": "dft", "known_error": "In our tests of r²SCAN on nine mostly stiff crystals without moments, the gap's dE/d ln V was on average 1.0 eV from the measured one and its dE/dP 7 meV per GPa, though a soft crystal's error per GPa can be many times that."}, "notes": ["The remaining notes are on the crystal's structure and ground state.", "The gap in r²SCAN is typically 20 to 30% too narrow, by our tests."], "caution": "Some of these results are doubtful; see the notes after them.", "structure": {"cell": {"a": 4.741, "b": 7.668, "c": 9.728, "beta": 91.18}, "sites": [["Ca", "4e", 0.0041, 0.1113, 0.1704], ["Be", "4e", 0.4552, 0.0864, 0.6618], ["P", "4e", 0.4757, 0.7293, 0.5813], ["O", "4e", 0.2464, 0.601, 0.5395], ["O", "4e", 0.3179, 0.1546, 0.8067], ["O", "4e", 0.3394, 0.6079, 0.1464], ["O", "4e", 0.348, 0.2178, 0.5434], ["F", "4e", 0.2158, 0.5937, 0.8255]], "relaxed_in": "r²SCAN", "starting_structure": "a calculated one from the Materials Project"}, "values": {"gap_slope_with_pressure_meV_per_GPa": null, "gap_slope_with_log_volume_eV": null, "least_direct_gap_slope_with_log_volume_eV": null, "hydrostatic_bulk_modulus_GPa": 92.0}, "ground_state": {"method": "r²SCAN", "program": "dft", "energy_above_hull_meV_per_atom": 0, "band_gap_eV": 6.93, "magnetic_order": "none"}, "notes_on_the_results": {"notes": ["With 2% less and more volume (steps of 0.02 in ln V), and the shape and atoms relaxed, the pressure changes by +1.93 and −1.75 GPa, which is a bulk modulus of 92.0 GPa. Each 1% of volume changes a by 0.53%, b by 0.25% and c by 0.22%, and the angles too.", "The r²SCAN gap changes by +57 meV when squeezed and by −68 meV when stretched. Those make no single slope. The squeezed side alone gives a dE/d ln V of −2.84 eV and the stretched side −3.40, and neither counts as a result.", "The least direct gap changes by +67 meV when squeezed and by −87 meV when stretched. Those make no single slope. The squeezed side alone gives a dE/d ln V of −3.37 eV and the stretched side −4.37, and neither counts as a result."]}, "run_times": {"this_property": ["r²SCAN relaxation in a fixed cell, 7 runs (32 atoms, 108 k-points): from 18 s (2 steps) to 34 s (6 steps) on 16 vCPUs (AMD EPYC), summing to 3.3 min.", "r²SCAN single point with band energies, 3 runs (32 atoms, 36 k-points, bands at 32 k-points): 8 to 13 s each on 16 vCPUs (AMD EPYC), summing to 32 s.", "Together these used 61 vCPU-minutes."]}}